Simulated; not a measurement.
{"formula": "Ba3Pt2O7", "space_group": "Cc", "property": "surface energy and work function", "of": {"face": "(1 3 0)", "terminations": ["Ba (out of Ba6O), with Ba at 1.53 Å beneath it as cut", "Ba5O (out of Ba6O), with 4 O at 0.26 Å beneath it as cut"]}, "method": {"name": "r²SCAN on a slab", "program": "dft", "known_error": "In our r²SCAN tests on four faces of Fe and Ni, work functions were 0.25 to 1.0 eV too low, and Fe's mean surface energy matched measurement; other magnets' are untested."}, "notes": ["The slab was started in the crystal's magnetic order, and no other was tried at the face.", "The surface stress is rough: in our test on one face of a metal, it went from 0.8 to 1.9 N/m with the mesh and the thickness.", "The moments are sizes, for each element's outermost atoms, however deep those lie. Each is within a sphere whose radius is about 0.4 of its atom's shortest bond, so a change in that bond at the face changes the value by that alone.", "The cut isn't flat, but goes round some atoms.", "The slab's two sides differ, so its energy and stress are their means, and any pair of numbers is in the order of the terminations.", "The slab is bare and stoichiometric. A learned potential (PET-OMat) chose its cut and starting positions, from which r²SCAN relaxed it, with its middle held. A reconstruction may have been missed, and no other thickness was tried.", "The values leave out spin–orbit coupling.", "The remaining notes are on the crystal's structure and ground state.", "Without a U, r²SCAN can turn an insulating oxide or halide with moments into a metal.", "The magnetic orders were compared without spin–orbit coupling, which is strong on Pt, and can change which is lowest.", "r²SCAN can give a metal moments that are too large, or that the real one lacks, and can choose the wrong order."], "caution": "The crystal's structure or ground state is in some doubt; see the notes after the results.", "values": {"mean_surface_energy_J_per_m2": 0.72, "work_function_eV": [2.12, 3.47], "mean_tensile_surface_stress_averaged_over_directions_N_per_m": 0.8, "outer_atoms_move_out_from_slab_middle_A": [{"Ba": -0.46}, {"Ba": {"least": -0.4, "greatest": -0.14}, "O": 0.18}], "moment_within_spheres_of_topmost_atoms_μB": [{"Pt": 0.03}, {"Pt": 0.28}], "their_moment_within_spheres_in_the_crystal_μB": [{"Pt": 0.31}, {"Pt": 0.21}]}, "structure": {"cell": {"a": 10.17, "b": 17.544, "c": 8.728, "beta": 90.67}, "sites": [["Ba", "4a", 0, 0.0033, 0], ["Ba", "4a", 0.0047, 0.3288, 1.0036], ["Ba", "4a", 0.1387, 0.4879, 0.7286], ["Ba", "4a", 0.1542, 0.1512, 0.2355], ["Ba", "4a", 0.162, 0.1674, 0.7481], ["Ba", "4a", 0.494, 0.1696, 0.9919], ["Pt", "4a", 0.2704, 0.333, 0.2457], ["Pt", "4a", 0.3359, 0.0137, 0.8549], ["Pt", "4a", 0.3331, 0.3326, 0.5843], ["Pt", "4a", 0.3371, 0.3365, 0.9067], ["O", "4a", 0.001, 0.1682, 0.9744], ["O", "4a", 0.0075, 0.4813, 0.4702], ["O", "4a", 0.0089, 0.1567, 0.5145], ["O", "4a", 0.1541, 0.0064, 0.7557], ["O", "4a", 0.1751, 0.3299, 0.7462], ["O", "4a", 0.2623, 0.0903, 0.9848], ["O", "4a", 0.2635, 0.4039, 0.4236], ["O", "4a", 0.2623, 0.4068, 0.0659], ["O", "4a", 0.2664, 0.2586, 0.4255], ["O", "4a", 0.2737, 0.2625, 0.0656], ["O", "4a", 0.3849, 0.0876, 0.3037], ["O", "4a", 0.3948, 0.4109, 0.7429], ["O", "4a", 0.3984, 0.0937, 0.7262], ["O", "4a", 0.4073, 0.2626, 0.7486]], "relaxed_in": "r²SCAN", "starting_structure": "a calculated one from the Materials Project", "slab": {"atoms": 144, "thickness_A": 15.2, "surface_cell": {"a": 8.73, "b": 17.6, "gamma": 89.4}}}, "ground_state": {"method": "r²SCAN", "program": "dft", "energy_above_hull_meV_per_atom": 85, "magnetic_order": "ferromagnetic", "kind_of_order_is_decided_in_this_method": false}, "notes_on_the_results": {"notes": ["The cut breaks 22.8 Ba–O (2.57 to 3.31 Å) bonds per nm², besides 1.3 Ba–O (3.42 Å) contacts, for the two new faces together.", "Another cut of this face gives 0.63 J/m², as the mean of its two sides.", "The remaining notes are on the crystal's structure and ground state.", "The magnetic order is undecided, since the lowest states are too close to rank with confidence.", "The ground state's Fermi level lies about 0.5 eV below a gap of about 0.5 eV, with 4 holes between them for every 48 atoms."]}, "run_times": {"this_property": ["The learned potential PET-OMat, first guess at the structure, which DFT may not use (48 atoms): 12 s on 4 vCPUs (Intel Xeon).", "The learned potential PET-OMat, screening and relaxations of candidate slabs, 4 runs: from 1.9 min (at most 96 atoms, 1 face) to 6.4 min (at most 155 atoms, 6 faces) on 16 vCPUs, summing to 15 min.", "r²SCAN relaxation in a fixed cell, 2 runs (144 atoms, 15 k-points, spin-polarised, cell with vacuum, 8 steps): 19 to 22 min each on 32 vCPUs (Intel Xeon).", "r²SCAN relaxation in a fixed cell, 4 runs (96 atoms, 20 k-points, spin-polarised, cell with vacuum): from 12 min (9 steps) to 34 min (10 steps) on 16 vCPUs (Intel Xeon), summing to 91 min.", "r²SCAN single point, 4 runs (spin-polarised): from 7.2 min (48 atoms, 336 k-points) to 16 min (144 atoms, 28 k-points, cell with vacuum) on 32 vCPUs (Intel Xeon), summing to 50 min.", "r²SCAN single point, 4 runs (96 atoms, 42 k-points, spin-polarised, cell with vacuum): 15 to 24 min each on 16 vCPUs (Intel Xeon), summing to 76 min.", "r²SCAN single point (48 atoms, 364 k-points, spin-polarised): 24 s on one H100 GPU.", "Together these used 97 vCPU-hours and 24 s of an H100.", "These runs were for 6 cuts of its faces together."]}}